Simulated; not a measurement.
{"formula": "LaPd4GaAl2", "space_group": "R-3m", "property": "Bader charges", "method": {"name": "r²SCAN, with Bader's analysis of the density", "program": "our DFT code", "known_error": "In our tests on over 100 crystals, our DFT code's and VASP's mean charges of an element differed by 0.01 e in the median, and by about 0.3 e at most, in perchlorates, where our DFT code's match a calculation with all the electrons."}, "notes": ["Sites are numbered by element in the order of the structure's list, and are given only where an element's atoms differ by 0.05 e or more.", "A Bader charge is not an oxidation state: in a salt it's usually smaller, and in an alloy it also counts how the atoms share the space.", "Our own script averages the atoms' charges, and gives any maximum of the density on a bond between two like atoms of a non-metal or metalloid to those atoms.", "Electrons between the atoms, as in an electride, count as an atom's unless the density has a maximum there."], "values": {"mean_charges_e": {"La": 1.58, "Pd": -1.35, "Ga": 0.58, "Al": 1.62}, "charges_of_unlike_sites_e": {"Pd1": -0.99, "Pd2": -1.72}, "mean_basin_volumes_Å3": {"La": 22.8, "Pd": 22.7, "Ga": 11.4, "Al": 8.7}}, "structure": {"cell": {"a": 4.282, "c": 26.892}, "sites": [["La", "3a", 0, 0, 0], ["Pd", "6c", 0, 0, 0.1357], ["Pd", "6c", 0, 0, 0.4066], ["Ga", "3b", 0, 0, 0.5], ["Al", "6c", 0, 0, 0.2367]], "relaxed_in": "r²SCAN", "starting_structure": "a calculated one from the Alexandria database"}, "ground_state": {"method": "r²SCAN", "program": "our DFT code", "energy_above_hull_meV_per_atom": 98, "magnetic_order": "none"}, "run_times": {"this_property": ["Our DFT code, r²SCAN single point with Bader charges (8 atoms, 722 k-points): 26 s on 4 vCPUs (AMD EPYC)."]}}